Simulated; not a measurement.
{"formula": "SrMnSnBr6", "space_group": "P-31c", "property": "magnetocrystalline anisotropy and orbital moments", "method": {"name": "r²SCAN with spin–orbit coupling, in the projected form, by second variation", "program": "dft", "known_error": "On insulators with first-row d³ or high-spin d⁵ ions in our tests, it missed the measured anisotropy by up to 0.35 meV per magnetic atom. On eight of those in the DFT code, second variation missed by up to 0.13 meV, which was half of that crystal's measured value, and gave the wrong sign for one with a tiny anisotropy. r²SCAN has no unique form for spins that can tilt. On 60 random magnets with small cells, in the DFT code but with older PAW data and coarser k-meshes, the spin–orbit part in its multicollinear form, which we trust less, differed from the projected form's by a median of 21%, and had the other sign for 6. In the projected form, second variation came within 10% of self-consistent runs for 56 of the 58 of those that had both."}, "notes": ["These values belong to the calculated collinear order, which may well not be the real one, and another order would have others.", "Spin–orbit coupling is added to the collinear state by second variation. In r²SCAN the spin moments within atomic spheres are Mn ±4.51 μB. This calculation leaves out the U, so its moments and gap differ from the ground state's. Without spin–orbit coupling, and on a rough k-mesh, the gap is about 2.9 eV.", "The anisotropy is for 0 K, and includes the dipolar energy. We haven't tested the orbital moments against measurements.", "The remaining notes are on the crystal's structure and ground state.", "In our tests on five chlorides and bromides, the gap in r²SCAN with a U was up to 1.5 eV too narrow.", "With spin–orbit coupling a gap in r²SCAN+U+rVV10 is usually too narrow, so it needn't be nearer the real one than the gap without.", "r²SCAN+U+rVV10 can choose the wrong magnetic order, or give one to a crystal that really has none."], "caution": "Some of these results are doubtful; see the notes after them.", "values": {"anisotropy_constant_MJ_per_m3": -0.035, "anisotropy_energy_meV_per_magnetic_atom": -0.063, "easy_plane_at_right_angles_to": "c", "direction_is_clear_of_the_known_error": false, "orbital_moments_μB": {"spins along c": {"Mn": 0.013}, "spins along [1 −1 0]": {"Mn": 0.013}}}, "structure": {"cell": {"a": 7.274, "c": 12.667}, "sites": [["Sr", "2c", "1/3", "2/3", 0.25], ["Mn", "2d", "2/3", "1/3", 0.25], ["Sn", "2b", 0, 0, 0], ["Br", "12i", 0.0347, 0.3627, 0.6253]], "relaxed_in": "r²SCAN+U+rVV10 (U = 1.7 eV on Mn)", "starting_structure": "a calculated one from the Alexandria database"}, "ground_state": {"method": "r²SCAN+U+rVV10", "program": "dft", "energy_above_hull_meV_per_atom": 62, "magnetic_order": "antiferromagnetic"}, "notes_on_the_results": {"notes": ["In the calculated order, spins are parallel out to 7.27 Å, and opposed in all of the Mn–Mn pairs at 7.60 Å and in all at 10.52 Å. The real crystal's pattern can be another.", "The spins come out lying in the plane at right angles to c. Along c they cost 0.063 meV per magnetic atom more, so K = −0.0347 MJ/m³. In our tests on insulators semilocal functionals have missed by as much as this K, so which direction is easiest is in some doubt.", "In meV per magnetic atom, the energy along [1 −1 0] less that along c is made of −0.0367 from spin–orbit coupling in second variation and −0.0260 from the dipolar fields between the atoms (without a sample's shape). Half the change in each element's spin–orbit energy is Sr +0.0001, Mn −0.0219, Sn −0.0075, Br −0.0082. That splits what two elements cause together equally between them, and would add up to the first part if second order were exact.", "Orbital moments are means over a site's atoms, projected on orthogonalised (Löwdin) atomic orbitals, in second variation, and positive where parallel to the atom's spin.", "The dipolar part is summed over the spin density of the run without spin–orbit coupling. It leaves out each atom's field on itself, taking an atom to be all the points that lie nearest to it. With touching spheres as the atoms, it would be −0.0262 meV per magnetic atom, in place of −0.0260.", "In its projected form, r²SCAN sees the spin density only along the direction that is being tested, so a tilt of the spins away from that direction has no exchange field.", "The finest k-mesh has 256 points, with a smearing of 0.05 eV. The directions are compared by their free energies at that smearing. The PAW data and the cutoff, of 528 eV, are the defaults of the DFT code.", "The remaining notes are on the crystal's structure and ground state.", "The spins lie 7.3 Å or more apart and hardly couple, so they would be paramagnetic at all but the lowest temperatures."]}, "run_times": {"this_property": ["r²SCAN single point (18 atoms, 32 k-points, spin-polarised): 18 s on 8 vCPUs (Intel Xeon).", "NumPy and SciPy, dipolar sum over the spin density: 19 s on 8 vCPUs (Intel Xeon).", "r²SCAN single point with force-theorem magnetic anisotropy, continued from the converged state, 2 runs (18 atoms, 32 k-points, spin-polarised): 49 s and 2.1 min (256-point k-mesh for the non-self-consistent bands) on 8 vCPUs (Intel Xeon).", "Together these used 29 vCPU-minutes."]}}